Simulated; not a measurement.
{"formula": "Fe8N3", "space_group": "C2", "property": "relaxed structure and formation energy", "method": {"name": "r²SCAN", "program": "dft", "known_error": "On magnetic metals in our tests, it missed measured formation enthalpies by 0.08 eV per atom and volumes by 2% on average. Its competing phases and elements may have used any of our builds. Put on one zero, their energies agreed within 0.13 meV per atom in nine of ten, but about one magnetic run in fifty ended in another state."}, "notes": ["A learned potential took the relaxation's first steps, and DFT finished it. No distortion of lower symmetry was looked for, except any that an order of spins or orbitals brings, so the crystal may be unstable against one.", "The hull is built from a list of measured and predicted phases of these elements, in the same method. Most of those were relaxed by a learned potential and then loosely by DFT, which in a few left the potential's cell as it was.", "In our tests the cohesive energies of 22 transition metals missed by 0.4 eV per atom on average, and a compound carries its elements' errors in proportion.", "The states at the Fermi level are averaged over about 0.1 eV.", "A label such as Fe1 counts that element's sites, in the structure's order.", "Our list of phases has no other structure of this formula, so none was compared.", "The relaxed crystal is itself among the listed phases, one from the Materials Project.", "r²SCAN can give a metal moments that are too large, or that the real one lacks, and can choose the wrong order."], "caution": "Some of these results are doubtful; see the notes after them.", "structure": {"cell": {"a": 8.722, "b": 16.467, "c": 4.763, "beta": 90.63}, "sites": [["Fe", "4c", 0.1269, 0, 0.1767], ["Fe", "4c", 0.1249, 0.0955, 0.6556], ["Fe", "4c", 0.1261, 0.1679, 0.1715], ["Fe", "4c", 0.1276, 0.2505, 0.6644], ["Fe", "4c", 0.114, 0.3312, 0.1629], ["Fe", "4c", 0.1296, 0.4168, 0.6522], ["Fe", "4c", 0.1338, 0.5876, 0.6778], ["Fe", "4c", 0.119, 0.9142, 0.6555], ["Fe", "4c", 0.13, 0.4858, 0.1386], ["Fe", "4c", 0.1325, 0.6687, 0.1745], ["Fe", "4c", 0.1294, 0.763, 0.6425], ["Fe", "4c", 0.1363, 0.8397, 0.1537], ["N", "2a", 0, 0.0842, 0], ["N", "2a", 0, 0.5774, 0], ["N", "2a", 0, 0.9193, 0], ["N", "2b", 0, 0.3323, 0.5], ["N", "2b", 0, 0.6701, 0.5], ["N", "4c", 0.2489, 0.2523, 1.0055], ["N", "4c", 0.2529, 0.006, 0.5119]], "relaxed_in": "r²SCAN", "before_relaxation": {"source": "a calculated one from the Materials Project", "space_group": "C2", "cell": {"a": 8.614, "b": 16.222, "c": 4.684, "beta": 90.03}, "sites": [["Fe", "4c", 0.1224, 0, 0.1709], ["Fe", "4c", 0.1239, 0.085, 0.6607], ["Fe", "4c", 0.1245, 0.1678, 0.174], ["Fe", "4c", 0.1239, 0.2488, 0.6646], ["Fe", "4c", 0.1238, 0.3352, 0.1628], ["Fe", "4c", 0.1237, 0.4171, 0.6716], ["Fe", "4c", 0.1249, 0.5832, 0.6659], ["Fe", "4c", 0.1245, 0.9144, 0.6615], ["Fe", "4c", 0.1256, 0.4974, 0.1634], ["Fe", "4c", 0.1261, 0.6675, 0.1657], ["Fe", "4c", 0.1264, 0.7529, 0.662], ["Fe", "4c", 0.1259, 0.8334, 0.1724], ["N", "2a", 0, 0.0871, 0], ["N", "2a", 0, 0.58, 0], ["N", "2a", 0, 0.9138, 0], ["N", "2b", 0, 0.3332, 0.5], ["N", "2b", 0, 0.6706, 0.5], ["N", "4c", 0.2495, 0.2505, 0.9992], ["N", "4c", 0.2498, 0.0001, 0.4944]]}}, "values": {"formation_energy_eV_per_atom": 0.01, "energy_above_hull_meV_per_atom": 108, "cohesive_energy_eV_per_atom": 4.69, "band_gap_eV": 0.0, "states_at_fermi_level_per_eV_per_atom": 0.58, "unenhanced_sommerfeld_coefficient_mJ_per_K2_per_mol_of_atoms": 1.37, "density_g_per_cm3": 7.12, "volume_Å3_per_atom": 10.36, "magnetic_order": "antiferromagnetic", "kind_of_order_is_decided_in_this_method": false, "net_moment_μB_per_formula_unit": 0.0, "dimensions_of_bonding": 3, "is_polar": true, "nearest_neighbours_Å": {"Fe–N": 1.9}, "neighbours": {"Fe1": "3 N (1 at 1.92, 1 at 1.93 and 1 at 1.96 Å) and 12 Fe at 2.62 to 2.94 Å", "Fe2, Fe3, Fe4, Fe5, Fe6, Fe11 and Fe12": "2 N at 1.90 to 2.01 Å (121 to 134° apart) and 12 Fe at 2.49 to 2.99 Å", "Fe7": "3 N (1 at 1.90, 1 at 1.95 and 1 at 1.98 Å) and 10 Fe at 2.57 to 2.89 Å", "Fe8": "2 N at 1.95 and 2.03 Å (124° apart) and 11 Fe at 2.49 to 2.86 Å", "Fe9": "2 N at 1.97 and 1.99 Å (116° apart) and 8 Fe at 2.55 to 2.76 Å", "Fe10": "3 N (1 at 1.93, 1 at 1.94 and 1 at 2.07 Å) and 12 Fe at 2.56 to 3.02 Å", "N1, N5 and N7": "6 Fe at 1.90 to 2.03 Å [NFe₆ octahedron, angles 81 to 105°]", "N2": "6 Fe (2 at 1.95, 2 at 1.99 and 2 at 2.07 Å) [NFe₆ octahedron, angles 82 to 99°]", "N3, N4 and N6": "6 Fe at 1.90 to 1.98 Å [NFe₆ octahedron, angles 85 to 99°]"}, "lowest_mixture_of_other_formulas": [{"formula": "Fe8N", "space_group": "I4/mmm", "share_of_atoms": 0.584, "formation_energy_eV_per_atom": -0.06, "structure_is_from": "the Materials Project"}, {"formula": "FeN", "space_group": "F-43m", "share_of_atoms": 0.416, "formation_energy_eV_per_atom": -0.15, "structure_is_from": "the Materials Project"}], "energy_above_that_mixture_meV_per_atom": 108}, "notes_on_the_results": {"notes": ["Through its 2 to 3 N, each Fe shares an edge with 0 to 1 Fe, and corners with 10 to 13 Fe (Fe–N–Fe 81 to 179°).", "The formation energy is relative to ferromagnetic bcc Fe and N₂ molecules.", "The magnetic order is undecided, since the lowest states are too close to rank with confidence.", "Against the structure on which the magnetic orders were first compared, the lowest one's relaxation strains the crystal by up to 1.1% and shifts atoms by up to 0.12 Å."]}, "run_times": {"relaxation_and_ground_state": ["The learned potential PET-OMat, first guess at the structure, which DFT may not use (33 atoms): 13 s on 4 vCPUs (AMD EPYC).", "r²SCAN single point, 13 runs (33 atoms, spin-polarised): from 2.3 min to 8.2 min (both of those: 120 k-points, light settings) on 4 vCPUs, summing to 50 min.", "r²SCAN single point, 29 runs: from 22 s (33 atoms, 120 k-points, light settings) to 3.1 min (66 atoms, 120 k-points, spin-polarised) on 16 vCPUs, summing to 47 min.", "r²SCAN single point, 16 runs (spin-polarised): from 4 s (66 atoms, 60 k-points, light settings) to 8 s (33 atoms, 240 k-points) on one H100 GPU, summing to 88 s.", "r²SCAN relaxation, 4 runs (33 atoms, 120 k-points, spin-polarised): from 11 s (7 steps) to 15 s (10 steps) on one H100 GPU, summing to 51 s.", "r²SCAN relaxation, 3 runs (spin-polarised): from 4.0 min (33 atoms, 120 k-points, 11 steps) to 7.1 min (66 atoms, 64 k-points, 8 steps) on 16 vCPUs, summing to 16 min.", "r²SCAN single point with band energies (66 atoms, 120 k-points, bands at 138 k-points, spin-polarised): 12 min on 16 vCPUs (AMD EPYC).", "Together these used 23 vCPU-hours and 2.3 min of an H100."]}}